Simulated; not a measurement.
{"formula": "BaGeOF4", "space_group": "Pbcm", "property": "Seebeck coefficient against doping and temperature", "of": {"carriers": "electrons"}, "method": {"name": "Boltzmann equation at a constant relaxation time, on r²SCAN's bands with spin–orbit coupling", "program": "The DFT code and BoltzTraP2 26.3.1", "known_error": "In our only tests with gaps over 1 eV in r²SCAN, on three oxides and TiCoSb, whose gaps reach 2.2 eV, it fell short of all 14 measured coefficients, typically by a third. Our checks add no k-points between the lines that a note describes, so a value can occasionally be off by several times what they show, above all where many bands cross near an edge, as in a supercell."}, "notes": ["Each mass is that of one parabolic band with as many electrons and the same conductivity or Seebeck coefficient.", "The values without an axis are for grains of all orientations side by side.", "While one sign of carrier conducts, the coefficient depends on how the relaxation time changes with energy, and not on its length. The second set of values has scattering in proportion to the density of states, which in doped crystals missed measurements by more, nearly always falling short, and sometimes had the wrong sign.", "The highest power factor is sought among the dopings of 10¹⁷ to 10²¹ per cm³ that give the coefficient the carriers' own sign, and leave the Fermi level within 0.5 eV of the gap.", "Doping only moves the Fermi level in the static crystal's bands, which is crude at 10²¹ per cm³. Phonon drag and polarons are left out, and whether the crystal can be so doped or so heated isn't calculated.", "The remaining notes are on the crystal's structure and ground state.", "The gap of a halide in r²SCAN is typically 25 to 35% too narrow, by our tests."], "caution": "Some of these results are doubtful; see the notes after them.", "values": {"net_doping_per_cm3": [1e+18, 1e+19, 1e+20, 1e+21], "seebeck_coefficient_microvolt_per_K": {"300 K": [-423, -230, -79, null], "600 K": [-514, -318, -141, null], "900 K": [-569, -372, -186, -56]}, "seebeck_coefficient_with_scattering_by_density_of_states_microvolt_per_K": {"300 K": [-376, -188, -50, null], "600 K": [-464, -269, -98, null], "900 K": [-515, -318, -135, -8]}, "seebeck_coefficient_by_axis_microvolt_per_K": {"a": {"300 K": [-421, -229, -77, null], "600 K": [-510, -314, -136, null], "900 K": [-562, -365, -178, -38]}, "b": {"300 K": [-422, -230, -79, null], "600 K": [-514, -318, -141, null], "900 K": [-568, -371, -184, -41]}, "c": {"300 K": [-424, -232, -80, null], "600 K": [-517, -321, -143, null], "900 K": [-574, -377, -191, -72]}}, "conductivity_over_relaxation_time_1e18_per_ohm_m_s": {"300 K": [0.049, 0.49, 4.6, null], "600 K": [0.047, 0.47, 4.5, null], "900 K": [0.045, 0.45, 4.3, 33]}, "conductivity_over_relaxation_time_by_axis_1e18_per_ohm_m_s": {"a": {"300 K": [0.037, 0.37, 3.4, null], "600 K": [0.035, 0.35, 3.3, null], "900 K": [0.033, 0.33, 3.1, 20]}, "b": {"300 K": [0.045, 0.44, 4.2, null], "600 K": [0.043, 0.43, 4.1, null], "900 K": [0.041, 0.41, 3.9, 27]}, "c": {"300 K": [0.065, 0.64, 6.2, null], "600 K": [0.063, 0.63, 6.1, null], "900 K": [0.061, 0.61, 6.0, 52]}}, "fermi_level_above_the_conduction_band_bottom_eV": {"300 K": [-0.06, 0.0, 0.13, null], "600 K": [-0.18, -0.06, 0.11, null], "900 K": [-0.32, -0.14, 0.08, 0.5]}, "conductivity_mass_in_electron_masses": {"300 K": [0.58, 0.58, 0.61, null], "600 K": [0.6, 0.6, 0.63, null], "900 K": [0.63, 0.63, 0.65, 0.85]}, "seebeck_mass_in_electron_masses": {"300 K": [0.58, 0.58, 0.59, null], "600 K": [0.59, 0.59, 0.6, null], "900 K": [0.6, 0.6, 0.61, 0.64]}, "highest_power_factor_over_relaxation_time_1e10_W_per_m_K2_s": {"300 K": 3.2, "600 K": 8.9, "900 K": 16}, "doping_at_that_power_factor_per_cm3": {"300 K": 4e+19, "600 K": 1e+20, "900 K": 2e+20}, "seebeck_coefficient_at_that_power_factor_microvolt_per_K": {"300 K": -135, "600 K": -133, "900 K": -138}, "gap_of_these_bands_eV": 5.06}, "structure": {"cell": {"a": 5.304, "b": 13.34, "c": 5.34}, "sites": [["Ba", "4d", 0.2362, 0.1008, 0.25], ["Ge", "4d", 0.1994, 0.8234, 0.25], ["O", "4c", 0.941, 0.25, 0], ["F", "4d", 0.0809, 0.4093, 0.25], ["F", "4d", 0.4902, 0.2689, 0.25], ["F", "8e", 0.321, 0.5837, 0.517]], "relaxed_in": "r²SCAN", "starting_structure": "a guess, made by putting other elements into another crystal's structure, and relaxing or resizing it with learned potentials"}, "ground_state": {"method": "r²SCAN", "program": "dft", "energy_above_hull_meV_per_atom": 0, "magnetic_order": "none"}, "notes_on_the_results": {"notes": ["The bands have a gap of 5.06 eV, against a gap of 5.06 eV without spin–orbit coupling.", "The sums count the calculated bands' states within 1.2 eV of the band edges, with BoltzTraP2's limit on the Fermi function's argument (fd._FD_XMAX) set to 60. For the second set, our script finds the mean squared velocity at each energy in bins of 0.005 meV, on up to eight randomly shifted k-meshes.", "BoltzTraP2 interpolated the bands from 651 k-points that symmetry leaves distinct, and misses further points near the edges by about 1 meV. The crystal's lattice planes lie up to 13.3 Å apart, so each k-point near a band edge was put on a line of 16 across the zone, at right angles to those planes. As a check, the sums were repeated with lines of half as many, and with a Fourier series that is smoother from one line to the next, each time with other random shifts. That changes the given tables of Seebeck coefficients and conductivities by 5% or less, with a coefficient's size taken as at least 86 μV/K and at most 500.", "A null Seebeck coefficient at one doping is where the Fermi level would lie over 0.5 eV beyond the gap, which wasn't calculated."]}, "run_times": {"this_property": ["r²SCAN+SOC single point with band energies, 3 runs (28 atoms, 36 k-points): from 39 s (bands at 27 k-points) to 2.9 min (bands at 168 k-points) on 16 vCPUs (Intel Xeon), summing to 5.1 min.", "r²SCAN+SOC single point with band energies, 3 runs (28 atoms, 36 k-points): from 4.2 min to 5.5 min (both of those: bands at 137 k-points) on 16 vCPUs (Intel Xeon), summing to 15 min.", "BoltzTraP2, band interpolation and Boltzmann transport, 3 runs (28 atoms, 10 bands): from 15 s (342 irreducible k-points) to 24 s (651 irreducible k-points) on 4 vCPUs (AMD EPYC), summing to 61 s.", "Together these used 5.5 vCPU-hours."]}}